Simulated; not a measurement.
{"formula": "TiAuAl", "space_group": "P6_3/mmc", "property": "magnetic ground state among collinear orders", "method": {"name": "r²SCAN", "program": "dft", "known_error": "On metals with no moment on V to Ni or in an f shell in our tests, it told rightly whether a magnet has a net moment or is an antiferromagnet in 4 of 7, gave moments to 7 of 18 that have no magnetic order, and made weak magnets' moments several times too large."}, "notes": ["The moments are spins alone, and a site's is that within a sphere whose radius is about 0.4 of its atom's shortest bond.", "The values with spin–orbit coupling rest on a further run, with no atom moved and the spins started along c. All the others leave it out.", "r²SCAN can give a metal moments that are too large, or that the real one lacks, and can choose the wrong order."], "caution": "Some of these results are doubtful; see the notes after them.", "values": {"magnetic_order": "antiferromagnetic", "kind_of_order_is_decided_in_this_method": true, "net_moment_μB_per_formula_unit": 0.0, "site_moments_μB": {"Ti": [0.81, -0.81]}, "with_spin_orbit": {"sizes_of_spin_moments_μB": {"Ti": 0.79}}, "without_it_on_the_same_k_points": {"sizes_of_spin_moments_μB": {"Ti": 0.79}}, "list_of_orders": [{"order": "the ground state's order (spins opposed in none of the Ti–Ti pairs at 2.91 Å and 2/3 at 4.41 Å)", "energy_meV_per_magnetic_atom": -13.8}, {"order": "parallel spins", "energy_meV_per_magnetic_atom": 0}, {"order": "spins opposed in half of the Ti–Ti pairs at 2.91 Å and 2/3 at 4.41 Å", "energy_meV_per_magnetic_atom": 16.4}, {"order": "spins opposed in half of the Ti–Ti pairs at 2.91 Å and none at 4.41 Å (0.6 μB on Ti)", "energy_meV_per_magnetic_atom": 23}, {"order": "spins opposed in all of the Ti–Ti pairs at 2.91 Å and 2/3 at 4.41 Å (0.5 μB on Ti)", "energy_meV_per_magnetic_atom": 29}]}, "structure": {"cell": {"a": 4.406, "c": 5.844}, "sites": [["Ti", "2a", 0, 0, 0], ["Au", "2c", "1/3", "2/3", 0.25], ["Al", "2d", "1/3", "2/3", 0.75]], "relaxed_in": "r²SCAN", "starting_structure": "a calculated one from the Materials Project"}, "ground_state": {"method": "r²SCAN", "program": "dft", "energy_above_hull_meV_per_atom": 0}, "notes_on_the_results": {"notes": ["By their coarse meshes of k-points, the list's energies can be several meV off.", "Spins are parallel out to 2.92 Å, and opposed in 2/3 of the Ti–Ti pairs at 4.41 Å and in 2/3 at 5.29 Å. The spins form alternating (100) layers, 3.8 Å apart.", "This is the lowest state found from seven collinear starts. The list's distances and energies, per Ti, are from rougher runs with fewer k-points, on the structure relaxed from parallel spins. With the two compared states relaxed and with the full k-points, this state lies 12.8 meV per Ti below parallel spins. The list leaves out further states, from +36 up.", "By our own fit to the orders' energies, the couplings compete. So a non-collinear order, which this search leaves out, is likely to be lower.", "In its magnetic order, a distortion strains the crystal by up to 0.2%, which is averaged out in the structure that is given."]}}